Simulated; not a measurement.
{"material": "amorphous SiO₂/largely crystalline HfO₂ with an oxide layer of 50% Lu and 50% Sc", "family": "dipole layers between amorphous silica and largely crystalline hafnia", "design": {"dopant": "Sc", "codopant": "Lu", "share": 50}, "added_cations_1e14_per_cm2": {"Lu": 3.63, "Sc": 3.63}, "method": "Learned potentials made this structure. NEP89 quenched the two films, and PET-MAD relaxed them, and then, with every mass set to 25 u, melted the middle of the stack at 5000 K, held it at 3200 K for 4.5 ps, cooled it to 1400 K in 9 ps and then to 100 K, and relaxed it. r²SCAN at 500 eV (PAW, Γ point, dipole correction) then relaxed it for up to 12 steps, towards 0.12 eV/Å. Atoms tagged 0 stayed where the potentials put them, and those tagged 2 moved as one body. The undoped stacks' and crystalline oxides' values were calculated beforehand in the DFT code, with the same PAW files. A threshold shift is the vacuum step of a blank, which is the same stack with a layer of HfO₂, less this stack's.", "check_against_measurements": "This method missed its check: for six elements, differences between mean shifts were 0.32 V off, where 0.25 was allowed and predicting no change gives 0.44. That supports a large change's direction, and not its size. The other quantities are unchecked. No measured shift was compared for Lu. Measured with Sc alone, in other stacks: −0.05 V for a whole film of its oxide, with fixed charge taken out (Adachi et al., ECS Transactions 11(4), 157, 2007).", "limits": "There is no silicon channel, gate metal or fixed charge, and the layer was put at the interface by hand. The potentials have no explicit long-range electrostatics. PET-MAD's energies favour large dipoles more than r²SCAN's do, so it probably exaggerates differences between layers. The slab's free faces can set its gap. The melt's height is fixed by an assumed volume for each oxide, which the added thickness mostly repeats.", "note": "This is one small glass. Its step scatters from glass to glass by 0.6 to 1.2 V, depending on the layer, so only the mean of many is a prediction. A state's shares are as the DFT code divides it among the atoms, and another division would give other shares.", "zero_of_the_shifts": "The blank only adds HfO₂ to HfO₂, which should shift nothing, yet its vacuum step lies 0.26 ± 0.05 V from that of the stack with no layer, for an unknown cause. So the zero of these shifts is unsure by about that much, and those from the blank were mostly more negative than the measured ones. This layer's mean shift is negative from the blank and positive from the stack with no layer, so the calculation doesn't show which way it moves a threshold.", "threshold_shift_of_all_cells_V": {"mean": -0.151, "standard_error": 0.079, "cells": 128, "mean_from_the_stack_with_no_layer": 0.113}, "r2SCAN": {"vacuum_step_hafnia_less_silica_eV": -3.204, "slab_gap_eV": 2.414, "highest_filled_state_shares": {"Si": 0.03, "O": 0.95, "Hf": 0.0, "Sc": 0.01, "Lu": 0.01}, "lowest_empty_state_shares": {"Si": 0.0, "O": 0.4, "Hf": 0.6, "Sc": 0.0, "Lu": 0.0}, "threshold_shift_V": 1.799, "largest_force_left_eV_per_angstrom": 2.654, "dopants": {"Lu": {"effective_coordination_number": 4.77, "oxygen_bond_angstrom": 2.172, "share_of_its_oxygens_on_Si": 0.47, "share_of_its_oxygens_on_Hf": 0.53}, "Sc": {"effective_coordination_number": 4.71, "oxygen_bond_angstrom": 2.087, "share_of_its_oxygens_on_Si": 0.33, "share_of_its_oxygens_on_Hf": 0.61}}, "Si_O_Si_bridges": 41, "oxygens_on_one_Si": 14, "O_O_bonds": 0}, "structure_from_the_learned_potentials": {"cell_angstrom": [10.5, 10.5, 29.0], "elements": "Si O Si O O Si Si O Si O O O O Si O Si O O O O Si O Si O O Si Si Si O O O O Si O O Si O O O Si O O O Si O Si O O O O O O O Si Si O O O O O O O Si Si Si O Si O O Si O O O Hf O O O Hf Hf O Hf O O O O O O O O O O Hf O O O Hf O O O Hf O O O O O Hf O O O Hf O Hf O Hf Hf O Hf O O O O O Hf Hf O Hf Hf O O O Hf O Hf Hf O O Hf O O O Hf O Hf Hf O O O Sc Lu O O O O O Lu Lu O O Lu Sc Sc O O Sc", "tags": "00001100011011111111101000011110101011010100110101001100111000000000110012211121221212212221111111212211222122122122121112221111221221122122211111111111111111111111", "positions_angstrom": [[4.75, 7.036, 8.752], [2.42, 5.132, 6.006], [0.911, 1.338, 6.271], [9.968, 1.146, 5.502], [8.428, 0.681, 12.072], [7.318, 5.658, 9.456], [4.015, 5.354, 6.384], [6.361, 6.863, 8.962], [9.177, 10.267, 5.935], [10.038, 7.669, 9.656], [5.049, 9.446, 11.327], [8.077, 5.046, 8.105], [4.041, 3.759, 16.501], [4.492, 0.424, 11.161], [6.516, 4.594, 10.442], [9.025, 7.666, 10.888], [3.136, 4.53, 10.345], [8.07, 8.984, 10.674], [4.591, 0.977, 9.611], [1.605, 9.056, 9.856], [1.845, 4.838, 9.454], [4.184, 5.686, 7.993], [1.815, 9.77, 11.329], [8.884, 2.545, 8.217], [4.571, 6.675, 5.596], [6.017, 2.934, 6.359], [1.333, 4.062, 6.6], [8.216, 0.064, 10.546], [2.384, 8.674, 12.361], [6.709, 8.017, 15.82], [0.494, 10.43, 12.146], [9.097, 10.41, 7.575], [0.553, 3.968, 11.977], [2.568, 8.235, 5.615], [5.33, 1.356, 12.188], [8.727, 3.839, 7.244], [9.67, 1.572, 14.023], [7.12, 0.944, 9.791], [7.56, 3.459, 6.154], [0.002, 9.75, 16.399], [10.188, 4.301, 6.606], [7.123, 3.93, 13.112], [1.618, 2.688, 5.765], [0.97, 7.788, 8.968], [1.735, 6.388, 8.992], [10.004, 1.159, 12.504], [4.386, 8.223, 7.692], [10.327, 2.539, 11.753], [6.209, 0.022, 7.611], [9.65, 0.557, 9.935], [0.701, 8.116, 7.433], [10.209, 9.089, 5.415], [0.573, 4.604, 10.473], [3.271, 4.666, 11.978], [6.171, 10.5, 5.981], [0.667, 1.459, 7.871], [8.259, 6.281, 10.622], [6.446, 0.882, 15.115], [4.153, 7.184, 10.202], [5.818, 1.536, 5.52], [7.659, 10.104, 5.405], [1.819, 3.884, 8.121], [4.148, 8.184, 6.069], [5.887, 1.155, 8.72], [1.2, 8.951, 6.129], [4.926, 4.071, 5.966], [9.696, 1.158, 8.461], [5.078, 9.391, 5.48], [10.341, 4.907, 13.095], [6.14, 4.742, 12.035], [1.77, 10.483, 6.141], [5.759, 2.565, 7.93], [4.374, 7.342, 18.952], [4.255, 2.395, 23.171], [0.255, 9.399, 21.582], [6.847, 4.152, 19.843], [2.851, 0.512, 11.327], [5.356, 9.222, 19.457], [6.921, 7.645, 22.068], [1.876, 5.669, 17.998], [4.258, 5.894, 23.17], [3.112, 0.646, 23.593], [9.258, 0.823, 19.517], [5.554, 7.644, 23.54], [1.496, 3.956, 19.861], [0.257, 5.897, 21.582], [5.505, 9.398, 21.584], [2.058, 3.708, 12.547], [0.302, 4.145, 23.537], [8.031, 2.395, 21.779], [8.033, 5.895, 21.777], [2.911, 3.847, 18.056], [6.674, 7.703, 20.018], [9.44, 5.986, 17.937], [4.388, 4.366, 19.318], [5.71, 5.972, 19.436], [9.544, 2.985, 17.437], [1.266, 0.651, 19.882], [8.361, 4.145, 23.59], [0.318, 5.67, 19.372], [5.502, 2.396, 21.584], [3.113, 7.646, 23.592], [4.202, 0.879, 16.266], [1.026, 7.663, 19.782], [0.252, 2.394, 21.58], [9.507, 2.394, 23.167], [3.111, 4.146, 23.595], [0.968, 9.457, 17.748], [5.553, 4.144, 23.54], [9.51, 9.394, 23.171], [6.418, 0.607, 19.931], [9.506, 5.894, 23.168], [0.305, 0.646, 23.539], [8.079, 4.25, 18.002], [1.67, 4.145, 22.066], [2.783, 9.396, 21.78], [2.825, 0.448, 17.583], [5.506, 5.895, 21.583], [6.918, 6.005, 17.838], [9.459, 4.097, 19.651], [9.747, 8.474, 15.814], [8.364, 0.647, 23.595], [4.257, 9.396, 23.169], [6.92, 0.645, 22.069], [6.116, 6.21, 12.777], [10.422, 9.588, 19.551], [8.255, 7.493, 16.94], [6.776, 2.318, 17.943], [2.78, 2.396, 21.782], [2.784, 5.894, 21.78], [5.516, 2.501, 19.535], [5.553, 0.647, 23.542], [1.67, 0.645, 22.065], [10.227, 6.674, 13.981], [1.363, 7.214, 14.84], [8.032, 9.396, 21.786], [1.672, 7.645, 22.066], [3.481, 9.734, 19.028], [8.363, 7.642, 23.594], [0.304, 7.647, 23.538], [6.919, 4.145, 22.066], [1.513, 2.217, 17.585], [5.392, 9.611, 15.676], [0.094, 2.398, 19.332], [4.537, 8.866, 14.093], [8.671, 6.21, 15.208], [6.2, 9.74, 17.734], [6.951, 5.458, 14.601], [0.024, 2.044, 15.847], [8.837, 8.918, 18.401], [3.201, 6.122, 12.592], [9.441, 0.437, 16.733], [7.005, 4.01, 15.99], [4.719, 4.006, 12.297], [2.451, 8.912, 14.46], [6.954, 1.762, 13.265], [3.836, 1.933, 18.691], [1.179, 0.039, 15.544], [2.554, 7.764, 18.04], [7.821, 0.406, 18.156], [4.381, 7.723, 12.079], [9.644, 7.688, 12.384], [3.417, 9.001, 16.516], [5.57, 2.497, 16.227]]}, "structure_after_r2SCAN": {"cell_angstrom": [10.5, 10.5, 29.0], "elements": "Si O Si O O Si Si O Si O O O O Si O Si O O O O Si O Si O O Si Si Si O O O O Si O O Si O O O Si O O O Si O Si O O O O O O O Si Si O O O O O O O Si Si Si O Si O O Si O O O Hf O O O Hf Hf O Hf O O O O O O O O O O Hf O O O Hf O O O Hf O O O O O Hf O O O Hf O Hf O Hf Hf O Hf O O O O O Hf Hf O Hf Hf O O O Hf O Hf Hf O O Hf O O O Hf O Hf Hf O O O Sc Lu O O O O O Lu Lu O O Lu Sc Sc O O Sc", "tags": "00001100011011111111101000011110101011010100110101001100111000000000110012211121221212212221111111212211222122122122121112221111221221122122211111111111111111111111", "positions_angstrom": [[4.75, 7.036, 8.752], [2.42, 5.132, 6.006], [0.911, 1.338, 6.271], [9.968, 1.146, 5.502], [8.389, 0.562, 11.986], [7.281, 5.612, 9.397], [4.015, 5.354, 6.384], [6.361, 6.863, 8.962], [9.177, 10.267, 5.935], [10.166, 7.582, 9.875], [5.19, 9.426, 11.256], [8.077, 5.046, 8.105], [3.519, 2.808, 16.222], [4.54, 0.4, 11.268], [6.4, 4.488, 10.209], [9.026, 7.491, 10.988], [3.079, 4.674, 10.425], [8.107, 8.832, 10.72], [4.674, 1.108, 9.773], [1.643, 9.106, 9.716], [1.821, 4.854, 9.436], [4.184, 5.686, 7.993], [1.833, 9.658, 11.255], [8.884, 2.545, 8.217], [4.571, 6.675, 5.596], [6.017, 2.934, 6.359], [1.333, 4.062, 6.6], [8.192, -0.084, 10.481], [2.349, 8.422, 12.101], [6.227, 6.735, 15.482], [0.467, 10.237, 12.043], [9.097, 10.41, 7.575], [0.514, 3.788, 11.862], [2.568, 8.235, 5.615], [5.246, 1.243, 12.495], [8.727, 3.839, 7.244], [9.588, 1.453, 13.812], [7.137, 0.858, 9.751], [7.56, 3.459, 6.154], [-0.293, 8.687, 16.034], [10.188, 4.301, 6.606], [7.094, 3.713, 12.801], [1.618, 2.688, 5.765], [0.97, 7.788, 8.968], [1.709, 6.372, 8.925], [9.986, 0.986, 12.295], [4.386, 8.223, 7.692], [10.472, 2.308, 11.544], [6.209, 0.022, 7.611], [9.635, 0.443, 9.897], [0.701, 8.116, 7.433], [10.209, 9.089, 5.415], [0.546, 4.538, 10.423], [3.203, 4.688, 12.052], [6.171, 10.5, 5.981], [0.667, 1.459, 7.871], [8.241, 6.145, 10.58], [6.452, -0.046, 15.232], [4.047, 7.152, 10.144], [5.818, 1.536, 5.52], [7.659, 10.104, 5.405], [1.819, 3.884, 8.121], [4.148, 8.184, 6.069], [5.887, 1.155, 8.72], [1.2, 8.951, 6.129], [4.926, 4.071, 5.966], [9.696, 1.158, 8.461], [5.078, 9.391, 5.48], [10.126, 4.55, 12.97], [6.119, 4.531, 11.802], [1.77, 10.483, 6.141], [5.759, 2.565, 7.93], [3.941, 6.282, 18.366], [3.762, 1.326, 22.871], [-0.238, 8.33, 21.282], [6.398, 3.121, 19.632], [2.894, 0.366, 11.381], [4.954, 8.176, 19.114], [6.428, 6.576, 21.768], [1.428, 4.558, 17.706], [3.765, 4.825, 22.87], [2.619, -0.423, 23.292], [8.827, -0.214, 19.121], [5.061, 6.575, 23.24], [1.063, 2.899, 19.607], [-0.236, 4.828, 21.282], [5.013, 8.329, 21.284], [1.996, 3.715, 12.546], [-0.19, 3.076, 23.237], [7.538, 1.326, 21.479], [7.541, 4.827, 21.477], [2.478, 2.761, 17.814], [6.184, 6.601, 19.709], [8.981, 5.006, 17.829], [3.933, 3.282, 19.086], [5.169, 4.926, 19.093], [9.105, 1.927, 17.254], [0.813, -0.405, 19.633], [7.869, 3.077, 23.29], [-0.046, 4.66, 19.113], [5.01, 1.328, 21.284], [2.621, 6.577, 23.292], [3.923, -0.127, 15.909], [0.599, 6.606, 19.491], [-0.241, 1.325, 21.28], [9.014, 1.325, 22.867], [2.618, 3.077, 23.295], [0.606, 8.376, 17.424], [5.06, 3.076, 23.24], [9.017, 8.326, 22.87], [5.944, -0.431, 19.605], [9.014, 4.825, 22.867], [-0.188, -0.422, 23.239], [7.758, 3.244, 18.018], [1.177, 3.077, 21.766], [2.291, 8.328, 21.48], [2.51, -0.656, 17.167], [5.013, 4.826, 21.283], [6.469, 4.818, 17.532], [9.043, 3.058, 19.498], [9.223, 7.518, 15.557], [7.871, -0.422, 23.295], [3.764, 8.327, 22.869], [6.427, -0.423, 21.769], [6.105, 6.028, 12.508], [10.02, 8.509, 19.215], [7.759, 6.458, 16.779], [6.387, 1.483, 17.625], [2.288, 1.328, 21.482], [2.292, 4.826, 21.48], [5.11, 1.433, 19.22], [5.061, -0.422, 23.242], [1.177, -0.424, 21.765], [9.749, 6.059, 14.093], [0.99, 6.39, 15.072], [7.539, 8.327, 21.486], [1.179, 6.577, 21.766], [3.135, 8.759, 18.678], [7.87, 6.574, 23.294], [-0.188, 6.578, 23.238], [6.427, 3.077, 21.766], [1.14, 1.129, 17.393], [5.24, 8.777, 15.457], [-0.307, 1.3, 19.091], [4.506, 8.318, 13.781], [8.269, 5.18, 15.179], [6.014, 8.583, 17.454], [6.361, 4.973, 14.43], [-0.282, 1.055, 15.688], [8.464, 7.889, 18.123], [3.192, 6.103, 12.86], [9.159, -0.603, 16.376], [6.277, 2.95, 15.067], [4.642, 3.978, 12.27], [2.493, 7.57, 14.016], [7.018, 1.614, 13.455], [3.491, 0.874, 18.298], [0.907, -1.034, 15.234], [2.048, 6.637, 17.344], [7.482, -0.49, 17.61], [4.718, 7.621, 11.881], [9.458, 7.311, 12.565], [3.208, 7.986, 16.156], [5.102, 1.601, 15.882]]}, "run_times": ["melt and quench of 2 cells with the learned potential PET-MAD, 64 runs (164 atoms): 2,068 to 5,318 s each on 4 vCPUs (AMD EPYC, Intel Xeon).", "r²SCAN relaxation, 128 runs (164 atoms): 130 to 958 s each on 16 vCPUs (AMD EPYC, Intel Xeon).", "HSE06 single point, 4 runs (164 atoms): 495 to 709 s each on 16 vCPUs (AMD EPYC)."]}